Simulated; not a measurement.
{"material": "amorphous Ge₃₄S₅₅Te₁₁", "family": "infrared chalcogenide glasses", "design": {"base": "S", "second": "Ge", "second_percent": 34, "third": "Te", "third_percent": 11, "fourth": null, "fourth_percent": 0}, "nominal_atomic_percent": {"Ge": 34.0, "S": 55.0, "Te": 11.0}, "method": "One cell of this glass, which learned potentials quenched from the melt and DFT then relaxed. One cell's values scatter about the glass's. The melts were cooled under a load, which was chosen to bring six trial glasses near their measured densities. So fast a quench leaves more disorder than a real glass has, and the composition may really crystallise or unmix. VASP then calculated the cells in r²SCAN+rVV10 at one k-point, without spin. A cell counts as relaxed if no force is over 0.15 eV/Å. A learned potential proposes how the ions follow a strain or a field, and directions in which it slides are pinned. That can leave one cell's modulus a fifth too high. The moduli are Voigt's averages, an upper bound. Neighbours are counted within 0.4 Å of the sum of their covalent radii but not across four-membered rings, and their means are over the atoms. The mean bond length averages each kind of bond's median. The formation energy is from the elements' crystals and molecules, whose runs had their own cutoff and k-meshes, with no correction. The electrons' responses are plain r²SCAN's. The spectrum is of independent electrons on a finer mesh, with the empty bands raised by HSE06's shift. Tauc's line is fitted where α is 100,000 to 400,000 per cm. The index is at 1550 nm, from that spectrum alone. The index leaves out the defects' absorption, below the Tauc gap or under 0.25 eV in r²SCAN. A nearly gapless cell's index can be a fifth from the others'.", "check_against_measurements": {"summary": "Against measurements on chalcogenide films and glasses, this method's mean error, and its root-mean-square error in a change, were: density 3% low and 4% (32 cases, and 1 with no value); Young's modulus 14% low and 20% (32 cases); index 7% high and 11% (18 cases); dielectric constant κ 4% high and 24% (8 cases, and 2 with no value); Tauc gap 22% low and 29% (27 cases). Over amorphous materials of all sorts, they were 1% high and 2% for 50 bond lengths, and 1% high and 13% for 53 coordination numbers. Between like materials the Tauc gap did no better than predicting no change. There were too few cases to judge dielectric constant κ. No formation energy or thermal conductivity was compared.", "properties": {"density": {"bar": "met", "least_change_taken_as_resolved": "10%"}, "Young's modulus": {"bar": "missed, with an error in a change of 20%, against a bar of 13% and 44% for predicting no change", "least_change_taken_as_resolved": "22%"}, "refractive index": {"bar": "missed, with an error in a change of 11%, against a bar of 3.5% and 22% for predicting no change", "least_change_taken_as_resolved": "13%"}, "mean bond length": {"bar": "missed, with an error in a change of 2.7% among films, against a bar of 2% and 22% for predicting no change", "least_change_taken_as_resolved": "4%"}, "mean coordination number": {"bar": "missed, with an error in a change of 13% (15% among films), against a bar of 10% and 69% for predicting no change", "least_change_taken_as_resolved": "17%"}}, "failed": {"Tauc gap, between like materials": "an error in a change of 29%, against a bar of 9% and 24% for predicting no change"}}, "atoms_in_the_cell": {"Ge": 34, "S": 55, "Te": 11}, "density_g_per_cm3": 3.351, "youngs_modulus_gpa": 25.295, "mean_coordination": 2.68, "mean_bond_length_angstrom": 2.307, "formation_energy_ev_per_atom": -0.226, "static_dielectric_constant": 9.416, "refractive_index": 2.463, "tauc_gap_ev": 1.369, "bulk_modulus_gpa": 16.433, "shear_modulus_gpa": 10.171, "electronic_dielectric_constant": 6.077, "hse06_gap_between_levels_at_gamma_ev": 1.492, "failures": [], "structure_from_the_learned_potential": {"cubic_cell_side_angstrom": 14.073, "positions_angstrom": {"Ge": [[12.281, 6.537, 2.634], [3.94, 4.211, 1.838], [11.315, 9.899, 3.415], [13.291, 11.559, 8.0], [4.494, 9.937, 3.842], [6.073, 13.113, 7.458], [7.776, 10.212, 3.489], [5.566, 2.111, 6.696], [10.441, 1.391, 9.453], [13.241, 10.11, 11.014], [7.358, 6.717, 6.523], [13.576, 8.025, 8.11], [13.561, 12.076, 1.9], [5.509, 8.843, 11.717], [5.963, 9.449, 8.297], [13.11, 1.112, 0.963], [8.132, 13.505, 13.093], [5.49, 7.686, 3.761], [5.132, 6.37, 9.295], [13.479, 5.043, 8.187], [3.503, 3.641, 6.749], [4.885, 12.032, 11.044], [12.666, 0.9, 8.452], [12.58, 9.016, 0.355], [8.472, 13.982, 9.268], [6.135, 10.709, 0.556], [12.064, 3.154, 2.851], [2.257, 3.215, 10.094], [5.939, 1.846, 0.334], [6.615, 2.845, 3.523], [9.292, 4.98, 3.803], [1.193, 12.845, 10.44], [9.942, 3.646, 11.293], [2.455, 2.168, 13.78]], "S": [[0.502, 11.492, 12.083], [7.177, 1.212, 2.109], [4.0, 4.424, 9.012], [6.141, 11.185, 4.651], [13.442, 1.422, 3.158], [7.942, 4.353, 11.996], [4.193, 8.081, 8.249], [6.666, 8.777, 13.627], [4.78, 11.322, 7.869], [9.591, 10.4, 4.745], [11.807, 2.892, 0.632], [10.235, 2.967, 4.098], [10.235, 5.972, 2.03], [7.374, 4.784, 2.721], [7.111, 5.675, 8.494], [4.195, 10.42, 1.662], [4.364, 2.972, 3.63], [5.493, 4.049, 0.262], [10.602, 1.551, 11.693], [3.44, 3.078, 11.972], [12.487, 13.333, 6.909], [5.081, 0.08, 5.778], [11.855, 6.604, 8.29], [5.87, 12.464, 13.311], [12.131, 13.221, 0.591], [7.95, 11.412, 1.644], [0.679, 0.866, 13.499], [5.504, 6.196, 5.418], [0.474, 8.592, 10.024], [11.871, 11.224, 9.671], [3.977, 0.802, 0.568], [13.334, 6.944, 0.713], [7.469, 2.643, 5.558], [13.844, 0.547, 10.32], [8.262, 12.732, 7.381], [1.874, 3.766, 1.149], [11.738, 9.18, 12.36], [8.482, 12.582, 10.944], [0.946, 6.484, 7.291], [13.344, 4.835, 3.554], [0.255, 10.18, 0.984], [9.379, 6.102, 5.754], [7.513, 8.05, 2.934], [12.549, 11.69, 3.842], [7.058, 9.474, 10.219], [10.674, 9.627, 1.315], [3.718, 10.077, 11.701], [12.44, 8.118, 4.171], [6.966, 1.429, 12.509], [13.21, 9.735, 6.693], [9.945, 3.531, 9.043], [1.373, 11.816, 8.474], [3.071, 13.614, 11.221], [5.135, 6.625, 11.499], [7.579, 8.923, 6.844]], "Te": [[0.098, 4.509, 10.632], [2.108, 6.651, 4.389], [11.333, 5.599, 12.224], [8.822, 6.632, 11.766], [1.915, 12.697, 5.032], [1.781, 13.177, 2.375], [2.562, 1.522, 8.184], [13.153, 2.909, 6.761], [3.638, 6.81, 2.084], [2.172, 9.864, 4.931], [6.035, 1.06, 9.201]]}}, "structure_relaxed_by_dft": {"cubic_cell_side_angstrom": 14.083, "positions_angstrom": {"Ge": [[12.342, 6.543, 2.658], [3.948, 4.234, 1.805], [11.333, 9.873, 3.435], [13.301, 11.571, 8.046], [4.496, 9.955, 3.866], [6.017, 13.113, 7.431], [7.794, 10.19, 3.483], [5.574, 2.147, 6.695], [10.489, 1.405, 9.422], [13.28, 10.154, 11.071], [7.305, 6.707, 6.502], [13.562, 8.049, 8.164], [13.553, 12.098, 1.922], [5.487, 8.793, 11.732], [5.911, 9.432, 8.291], [13.092, 1.113, 0.973], [8.176, 13.55, 13.08], [5.447, 7.7, 3.755], [5.076, 6.331, 9.279], [13.416, 5.066, 8.319], [3.478, 3.653, 6.741], [4.927, 11.989, 11.057], [12.726, 0.894, 8.472], [12.605, 9.01, 0.372], [8.472, 14.039, 9.216], [6.138, 10.67, 0.545], [12.077, 3.173, 2.858], [2.181, 3.201, 10.064], [5.935, 1.846, 0.334], [6.621, 2.87, 3.523], [9.31, 4.996, 3.838], [1.235, 12.846, 10.477], [9.982, 3.698, 11.219], [2.436, 2.161, 13.779]], "S": [[0.549, 11.522, 12.148], [7.134, 1.196, 2.131], [4.011, 4.335, 9.016], [6.167, 11.214, 4.628], [13.455, 1.424, 3.166], [8.025, 4.546, 11.915], [4.137, 8.06, 8.251], [6.669, 8.726, 13.628], [4.728, 11.307, 7.824], [9.601, 10.35, 4.765], [11.767, 2.884, 0.643], [10.281, 3.001, 4.168], [10.28, 5.99, 2.071], [7.428, 4.776, 2.68], [7.044, 5.619, 8.454], [4.196, 10.424, 1.666], [4.368, 3.057, 3.654], [5.525, 4.056, 0.251], [10.573, 1.586, 11.683], [3.409, 2.987, 11.931], [12.506, 13.336, 6.933], [5.068, 0.105, 5.748], [11.811, 6.664, 8.392], [5.883, 12.454, 13.337], [12.115, 13.218, 0.591], [7.961, 11.389, 1.621], [0.66, 0.836, 13.533], [5.456, 6.172, 5.401], [0.498, 8.652, 10.049], [11.895, 11.278, 9.74], [3.963, 0.818, 0.608], [13.386, 6.946, 0.724], [7.502, 2.641, 5.551], [13.895, 0.539, 10.362], [8.21, 12.738, 7.354], [1.869, 3.787, 1.124], [11.765, 9.182, 12.382], [8.536, 12.65, 10.914], [0.905, 6.471, 7.408], [13.434, 4.825, 3.513], [0.252, 10.193, 1.032], [9.361, 6.14, 5.78], [7.501, 8.035, 2.945], [12.519, 11.703, 3.856], [7.021, 9.454, 10.221], [10.682, 9.571, 1.337], [3.714, 10.062, 11.728], [12.508, 8.119, 4.201], [6.985, 1.452, 12.531], [13.176, 9.753, 6.733], [10.04, 3.566, 8.963], [1.383, 11.804, 8.51], [3.132, 13.593, 11.226], [5.088, 6.582, 11.488], [7.546, 8.91, 6.855]], "Te": [[0.025, 4.529, 10.779], [2.118, 6.627, 4.329], [11.428, 5.574, 12.24], [9.04, 6.707, 11.359], [1.819, 12.718, 5.093], [1.757, 13.209, 2.428], [2.643, 1.436, 8.154], [13.3, 2.945, 6.83], [3.611, 6.83, 2.033], [2.156, 9.928, 4.917], [5.994, 1.05, 9.19]]}}, "run_times": ["melt and quench on a learned NEP in LAMMPS, and an anneal on PET-MAD-S 1.6, 6 runs (100 atoms): 1,081 to 1,159 s each on 4 vCPUs (AMD EPYC).", "r²SCAN+rVV10 relaxation in VASP, 6 runs (100 atoms): 280 to 1,680 s each on 16 vCPUs (AMD EPYC).", "r²SCAN response to a field in VASP, 4 runs (100 atoms): 1,615 to 3,946 s each on 16 vCPUs (AMD EPYC).", "r²SCAN+rVV10 force constants in VASP, 4 runs (100 atoms): 460 to 725 s each on 16 vCPUs (AMD EPYC).", "r²SCAN+rVV10 elastic constants in VASP, 6 runs (100 atoms): 638 to 2,293 s each on 16 vCPUs (AMD EPYC, Intel Xeon).", "HSE06 levels in VASP, 4 runs (100 atoms): 131 to 314 s each on 16 vCPUs (AMD EPYC).", "r²SCAN optical spectrum in VASP, 4 runs (100 atoms): 540 to 1,828 s each on 16 vCPUs (AMD EPYC)."]}